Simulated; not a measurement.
{"formula": "Li6BrCl5", "space_group": "C2/m", "property": "effective masses", "method": {"name": "r²SCAN without spin–orbit coupling or phonons, as the bare bands' conductivity masses, averaged over each edge's carriers at 300 K", "program": "The DFT code and BoltzTraP2 26.3.1", "known_error": "In our tests against HSE06 with spin–orbit coupling, r²SCAN's mean masses were 8% off for the electrons of 12 semiconductors and 13% off for the holes of nine, which were mostly too light."}, "notes": ["A carrier's mass is the harmonic mean over directions.", "The distance to the next band is the least at one k-point, among the states within 0.1 eV of the edge.", "Coordinates of k are in the reciprocal axes of the conventional cell.", "The remaining notes are on the crystal's structure and ground state.", "The gap of a halide in r²SCAN is typically 25 to 35% too narrow, by our tests."], "structure": {"cell": {"a": 6.344, "b": 10.992, "c": 6.34, "beta": 109.46}, "sites": [["Li", "4i", 0.2597, 0, 0.7447], ["Li", "8j", 0.2431, 0.3277, 0.7467], ["Br", "2a", 0, 0, 0], ["Cl", "2d", 0, 0.5, 0.5], ["Cl", "4g", 0, 0.3336, 0], ["Cl", "4h", 0, 0.168, 0.5]], "relaxed_in": "r²SCAN", "starting_structure": "a calculated one from the Alexandria database"}, "values": {"electron_mass_mₑ": 0.47, "electron_masses_by_direction_mₑ": {"along a": 0.46, "along b": 0.46, "normal to the ab plane": 0.48}, "electron_density_of_states_mass_mₑ": 0.46, "effective_density_of_conduction_states_at_300_K_per_cm3": 7.8e+18, "conduction_bottom_at": "Γ", "distance_to_the_next_conduction_band_eV": 0.3, "hole_mass_mₑ": 1.7, "hole_masses_by_direction_mₑ": {"at 2° from [101]": 0.74, "at 2° from [10−1]": 3.1, "along b": 7.0}, "hole_density_of_states_mass_mₑ": 2.7, "effective_density_of_valence_states_at_300_K_per_cm3": 1.1e+20, "valence_top_at": "zone-boundary point k = (0, 1, 0)", "distance_to_the_next_valence_band_eV": 0.01}, "ground_state": {"method": "r²SCAN", "program": "dft", "energy_above_hull_meV_per_atom": 7, "magnetic_order": "none"}, "run_times": {"this_property": ["r²SCAN single point with band energies, 5 runs (12 atoms, 60 k-points): from 5 s (bands at 88 k-points) to 12 s (bands at 293 k-points) on 16 vCPUs (Intel Xeon), summing to 44 s.", "BoltzTraP2, band interpolation and Boltzmann transport (12 atoms, 5 bands, 604 irreducible k-points): 6 s on 4 vCPUs (Intel Xeon).", "Together these used 12 vCPU-minutes."]}}